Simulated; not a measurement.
{"formula": "Ba2CuScO4", "space_group": "P4/mmm", "property": "relaxed structure and formation energy", "method": {"name": "r²SCAN", "program": "dft", "known_error": "On oxides and halides in our tests, it missed measured formation enthalpies by 0.07 eV per atom and volumes by 1% on average. Its competing phases and elements may have used any of our builds. Put on one zero, their energies agreed within 0.13 meV per atom in nine of ten, but about one magnetic run in fifty ended in another state."}, "notes": ["A learned potential took the relaxation's first steps, and DFT finished it. No distortion of lower symmetry was looked for, except any that an order of spins or orbitals brings, so the crystal may be unstable against one.", "The hull is built from a list of measured and predicted phases of these elements, in the same method. Most of those were relaxed by a learned potential and then loosely by DFT, which in a few left the potential's cell as it was.", "In our tests the cohesive energies of 22 transition metals missed by 0.4 eV per atom on average, and a compound carries its elements' errors in proportion.", "A label such as O1 counts that element's sites, in the structure's order.", "The formation energy is relative to bcc Ba, fcc Cu, hcp Sc (ferromagnetic in r²SCAN, unlike the real metal; the moments lower that metal by about 40 meV per Sc atom) and O₂ molecules.", "Our list of phases has no other structure of this formula, so none was compared.", "The relaxed crystal is itself among the listed phases, one from the Materials Project.", "r²SCAN binds monovalent Cu in oxides too weakly against divalent Cu and the metal, by about 0.1 eV for each Cu atom in our test against measurement. So it makes Cu₂O unstable against CuO and Cu, though the real one is stable.", "r²SCAN puts Cu's and Ag's filled d levels too high, so such a compound's gap is typically 0.8 to 1.5 eV too narrow, and can close."], "structure": {"cell": {"a": 4.132, "c": 7.957}, "sites": [["Ba", "2g", 0, 0, 0.2675], ["Cu", "1c", 0.5, 0.5, 0], ["Sc", "1d", 0.5, 0.5, 0.5], ["O", "2e", 0, 0.5, 0.5], ["O", "2h", 0.5, 0.5, 0.2244]], "relaxed_in": "r²SCAN", "before_relaxation": {"source": "a calculated one from the Materials Project", "space_group": "P4/mmm", "cell": {"a": 4.177, "c": 8.079}, "sites": [["Ba", "2g", 0, 0, 0.268], ["Cu", "1c", 0.5, 0.5, 0], ["Sc", "1d", 0.5, 0.5, 0.5], ["O", "2e", 0, 0.5, 0.5], ["O", "2h", 0.5, 0.5, 0.2247]]}}, "values": {"formation_energy_eV_per_atom": -2.797, "energy_above_hull_meV_per_atom": 0, "cohesive_energy_eV_per_atom": 5.72, "band_gap_eV": 2.37, "gap_is_direct": false, "least_direct_gap_eV": 2.44, "density_g_per_cm3": 5.47, "volume_Å3_per_atom": 16.98, "magnetic_order": "none", "dimensions_of_bonding": 3, "is_polar": false, "nearest_neighbours_Å": {"Cu–O": 1.79, "Sc–O": 2.07, "Ba–O": 2.77}, "neighbours": {"Ba": "8 O (4 at 2.77 and 4 at 2.94 Å)", "Cu": "2 O at 1.79 Å (180° apart)", "Sc": "6 O (4 at 2.07 and 2 at 2.19 Å) [ScO₆ octahedron]", "O1": "2 Sc at 2.07 Å (180° apart) and 4 Ba at 2.77 Å", "O2": "1 Cu at 1.79 Å, 1 Sc at 2.19 Å (Cu–O–Sc 180°) and 4 Ba at 2.94 Å"}, "shortest_distances_of_other_pairs_Å": {"Ba–Sc": 3.46, "Ba–Cu": 3.61, "Ba–Ba": 3.7, "Cu–Sc": 3.98}, "lowest_mixture_of_other_formulas": [{"formula": "Ba2CuO3", "space_group": "Immm", "share_of_atoms": 0.375, "formation_energy_eV_per_atom": -2.188, "structure_is_from": "the Materials Project"}, {"formula": "Ba3Sc4O9", "space_group": "R-3", "share_of_atoms": 0.333, "formation_energy_eV_per_atom": -3.522, "structure_is_by_analogy": true}, {"formula": "Ba3Sc2O6", "space_group": "I4/mmm", "share_of_atoms": 0.229, "formation_energy_eV_per_atom": -3.325, "structure_is_from": "OQMD"}, {"formula": "Cu", "share_of_atoms": 0.062}], "energy_above_that_mixture_meV_per_atom": -41}, "notes_on_the_results": {"notes": ["Through its 8 O, Ba shares faces with 5 Ba and 4 Sc, and corners with 8 Ba. Through its 6 O, Sc shares faces with 8 Ba, and corners with 4 Sc (Sc–O–Sc 180°). That count leaves out Cu.", "No moments survive from a start with parallel spins.", "The band gap is indirect, from Z to X. The least direct gap lies at X."]}, "run_times": {"relaxation_and_ground_state": ["r²SCAN single point, 2 runs (8 atoms): 6 s (64 k-points, spin-polarised) and 11 s (294 k-points) on 4 vCPUs (AMD EPYC).", "r²SCAN relaxation (8 atoms, 64 k-points, 5 steps): 6 s on 4 vCPUs (AMD EPYC).", "r²SCAN single point with band energies, 2 runs (8 atoms, 64 k-points): 11 s (bands at 65 k-points) and 11 s (bands at 28 k-points) on 4 vCPUs (AMD EPYC).", "Together these used 3.0 vCPU-minutes."]}}